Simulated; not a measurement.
{"formula": "Ni2SbTe", "space_group": "P-3m1", "property": "plasma frequency and Fermi velocity", "method": {"name": "r²SCAN+rVV10", "program": "The DFT code and BoltzTraP2 26.3.1", "known_error": "In our tests on 28 metals, its plasma frequencies missed the measured ones by 13% in the median and were mostly too high, most of all in the magnets Fe and FeSn, at 1.7 and 2.6 times the measured."}, "notes": ["BoltzTraP2 interpolated the bands from 449 irreducible k-points. The sums over the Fermi surface are at 300 K, without spin–orbit coupling. The plasma frequency is Drude's, unscreened. All electrons are taken to have one mean free path λ, which isn't calculated. Correlations that make electrons heavier are left out."], "caution": "The crystal's structure or ground state is in some doubt; see the notes after the results.", "values": {"plasma_frequency_eV": 4.3, "rms_fermi_velocity_1e5_m_per_s": 4.78, "resistivity_times_mean_free_path_1e-16_ohm_m2": 13.6, "lowest_plasma_frequency_eV": 2.51, "highest_plasma_frequency_eV": 4.96, "resistivity_times_mean_free_path_along_best_axis_1e-16_ohm_m2": 10.5, "resistivity_times_mean_free_path_along_worst_axis_1e-16_ohm_m2": 33.6}, "structure": {"cell": {"a": 3.803, "c": 12.106}, "sites": [["Ni", "2d", "1/3", "2/3", 0.0459], ["Ni", "2d", "1/3", "2/3", 0.2624], ["Sb", "2c", 0, 0, 0.1421], ["Te", "2d", "1/3", "2/3", 0.6329]], "relaxed_in": "r²SCAN+rVV10", "starting_structure": "a calculated one from the Alexandria database"}, "ground_state": {"method": "r²SCAN+rVV10", "program": "dft", "energy_above_hull_meV_per_atom": 95, "magnetic_order": "none"}, "notes_on_the_results": {"notes": ["The plasma frequency is 4.96 eV in the ab plane and 2.51 along c, with a root mean square of 4.30. On their own k-mesh, these sums have 0.59 states per eV and atom at the Fermi level.", "The resistivity times λ is 10.5 × 10⁻¹⁶ Ω m² in the ab plane and 33.6 along c, with a harmonic mean of 13.6.", "The remaining notes are on the crystal's structure and ground state.", "Another structure of this formula, one from the Materials Project in space group P-6m2, lies 62 meV per atom below the crystal."]}, "run_times": {"this_property": ["r²SCAN+rVV10 single point with band energies, 5 runs (8 atoms, 400 k-points): from 8 s (bands at 180 k-points) to 18 s (bands at 320 k-points) on 16 vCPUs (Intel Xeon), summing to 70 s.", "BoltzTraP2, band interpolation and Boltzmann transport, 3 runs (8 atoms): from 7 s (9 bands, 180 irreducible k-points) to 11 s (10 bands, 449 irreducible k-points) on 4 vCPUs (AMD EPYC), summing to 28 s.", "Together these used 21 vCPU-minutes."]}}